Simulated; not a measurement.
{"material": "amorphous Zn₇₆Ga₉Sn₈Al₇ oxide", "family": "amorphous oxide semiconductors", "design": {"base": "Zn", "second": "Ga", "second_percent": 9, "third": "Sn", "third_percent": 8, "fourth": "Al", "fourth_percent": 7}, "nominal_atomic_percent": {"Al": 3.24, "Ga": 4.17, "O": 53.7, "Sn": 3.7, "Zn": 35.19}, "method": "One cell of this glass, which learned potentials quenched from the melt and DFT then relaxed. One cell's values scatter about the glass's. Springs kept the hot anions from pairing. So fast a quench leaves more disorder than a real glass has, and the composition may really crystallise or unmix. VASP then calculated the cells in r²SCAN+rVV10 at one k-point, without spin. A cell counts as relaxed if no force is over 0.15 eV/Å. A learned potential proposes how the ions follow a strain or a field, and directions in which it slides are pinned. That can leave one cell's modulus a fifth too high. The moduli are Voigt's averages, an upper bound. Neighbours are counted within 1.32 times the cation's usual distance to its three nearest anions, and their means are over the cations. The mean bond length averages each kind of bond's median. The formation energy is from the elements' crystals and molecules, whose runs had their own cutoff and k-meshes, with no correction. The electrons' responses are plain r²SCAN's. ε∞ is from our DFT code, by perturbation theory on a 3×3×3 mesh, with the cells as VASP had relaxed them. The ions' part of κ is VASP's, with Born charges from a finite field at one k-point. The spectrum is VASP's, of independent electrons on a 3×3×3 mesh, with the empty bands raised by HSE06's shift. Tauc's line is fitted where α is 30,000 to 200,000 per cm, and no gap is given where it ends well below the cells' lowest transitions. The index is at 633 nm, from our DFT code's ε∞, with that spectrum's dispersion.", "check_against_measurements": {"summary": "Against measurements on dense films and bulk glasses of oxides and oxynitrides, this method's mean error, and its root-mean-square error in a change, were: density 1% low and 5% (45 cases); Young's modulus 18% low and 21% (29 cases); index 1% high and 3% (34 cases); dielectric constant κ 3% low and 37% (76 cases); Tauc gap 13% low and 23% (31 cases, and 1 with no value). Over amorphous materials of all sorts, they were 1% high and 2% for 50 bond lengths, and 1% high and 13% for 53 coordination numbers. No formation energy or thermal conductivity was compared. Those cases had ε∞ from VASP's finite field at one k-point, so the index and κ with our DFT code's ε∞ haven't been compared with measurements.", "properties": {"density": {"bar": "met", "least_change_taken_as_resolved": "12%"}, "Young's modulus": {"bar": "missed, with an error in a change of 21% (23% among films), against a bar of 11% and 64% for predicting no change", "least_change_taken_as_resolved": "26%"}, "refractive index": {"bar": "missed, with an error in a change of 4.1% among films, against a bar of 3.5% and 19% for predicting no change", "least_change_taken_as_resolved": "7%"}, "dielectric constant κ": {"bar": "missed, with an error in a change of 37% (45% among films), against a bar of 15% and 90% for predicting no change", "least_change_taken_as_resolved": "57%"}, "mean bond length": {"bar": "missed, with an error in a change of 2.7% among films, against a bar of 2% and 22% for predicting no change", "least_change_taken_as_resolved": "4%"}, "mean coordination number": {"bar": "missed, with an error in a change of 13% (15% among films), against a bar of 10% and 69% for predicting no change", "least_change_taken_as_resolved": "17%"}}}, "atoms_in_the_cell": {"Al": 3, "Ga": 5, "O": 55, "Sn": 4, "Zn": 35}, "density_g_per_cm3": 5.571, "youngs_modulus_gpa": 106.575, "mean_coordination": 4.426, "mean_bond_length_angstrom": 1.976, "formation_energy_ev_per_atom": -1.756, "static_dielectric_constant": 12.798, "refractive_index": 2.066, "bulk_modulus_gpa": 116.36, "shear_modulus_gpa": 39.55, "electronic_dielectric_constant": 4.056, "hse06_gap_between_levels_at_gamma_ev": 2.543, "failures": [], "structure_from_the_learned_potential": {"cubic_cell_side_angstrom": 10.695, "positions_angstrom": {"Al": [[10.439, 9.535, 6.748], [3.412, 7.972, 2.542], [4.132, 8.591, 5.883]], "Ga": [[4.941, 0.69, 4.874], [3.135, 2.16, 0.067], [8.436, 8.741, 10.375], [9.364, 1.1, 8.385], [1.469, 0.047, 9.703]], "O": [[6.512, 3.553, 8.949], [2.898, 1.111, 8.96], [5.948, 0.92, 7.914], [0.2, 4.961, 0.921], [1.708, 1.359, 3.69], [3.336, 7.277, 6.706], [1.936, 3.532, 9.859], [9.386, 4.26, 9.488], [3.785, 3.856, 7.687], [8.439, 5.031, 3.0], [5.84, 8.575, 6.404], [3.037, 3.522, 1.44], [4.729, 6.436, 9.107], [3.692, 10.313, 5.977], [9.853, 9.92, 0.201], [8.248, 1.218, 9.799], [4.456, 2.28, 5.597], [9.818, 7.509, 9.517], [9.139, 10.578, 2.859], [9.013, 10.528, 7.094], [5.873, 5.429, 1.051], [2.834, 6.331, 2.072], [2.074, 9.121, 2.624], [7.198, 9.875, 0.775], [0.607, 4.211, 3.787], [4.121, 7.93, 4.202], [2.135, 6.507, 9.586], [4.584, 8.352, 1.248], [4.864, 1.364, 0.234], [7.172, 8.052, 3.229], [5.547, 3.464, 2.977], [0.443, 10.083, 5.208], [9.165, 2.498, 7.232], [0.241, 1.515, 9.273], [6.775, 0.288, 5.046], [3.41, 4.553, 4.307], [8.046, 7.142, 0.653], [9.397, 2.322, 4.437], [7.438, 5.964, 8.313], [1.4, 2.285, 6.344], [9.369, 4.96, 6.215], [1.613, 5.104, 6.87], [0.889, 9.743, 8.079], [9.928, 7.873, 6.584], [1.845, 9.046, 10.466], [6.171, 5.68, 5.074], [6.975, 3.425, 6.153], [1.19, 6.913, 4.624], [1.94, 0.919, 0.717], [4.63, 9.24, 9.23], [7.497, 8.797, 8.725], [10.482, 7.595, 2.441], [7.3, 2.144, 1.477], [10.049, 2.235, 1.406], [4.55, 0.379, 3.104]], "Sn": [[8.655, 0.7, 1.048], [8.158, 4.161, 7.794], [0.033, 3.182, 10.509], [3.148, 5.732, 8.019]], "Zn": [[5.513, 1.733, 2.119], [3.523, 7.941, 10.219], [4.235, 0.056, 8.1], [2.131, 3.203, 3.166], [6.125, 5.262, 9.807], [5.828, 7.836, 8.319], [0.525, 8.904, 1.206], [6.422, 1.794, 9.776], [0.881, 8.012, 9.072], [9.726, 3.532, 2.872], [7.036, 10.125, 7.196], [7.534, 9.894, 3.593], [6.186, 7.468, 4.738], [2.0, 0.623, 5.524], [4.309, 4.822, 2.238], [5.369, 10.026, 0.18], [5.427, 2.783, 7.341], [2.945, 6.273, 4.961], [5.346, 3.961, 4.815], [0.2, 6.243, 6.152], [9.481, 5.938, 10.562], [10.495, 0.854, 3.813], [7.961, 1.806, 5.602], [8.654, 7.368, 7.884], [7.076, 4.079, 1.943], [1.987, 2.64, 8.12], [7.919, 4.986, 4.912], [2.684, 0.269, 2.397], [0.846, 5.933, 2.893], [6.257, 7.352, 1.465], [2.81, 3.563, 5.857], [8.699, 6.955, 2.555], [10.541, 3.352, 5.702], [2.131, 5.237, 0.459], [0.657, 8.617, 3.971]]}}, "structure_relaxed_by_dft": {"cubic_cell_side_angstrom": 10.668, "positions_angstrom": {"Al": [[10.405, 9.521, 6.711], [3.408, 7.965, 2.541], [4.105, 8.549, 5.891]], "Ga": [[4.929, 0.665, 4.871], [3.134, 2.163, 0.054], [8.424, 8.728, 10.34], [9.352, 1.098, 8.344], [1.464, 0.049, 9.68]], "O": [[6.5, 3.548, 8.951], [2.9, 1.12, 8.933], [5.948, 0.921, 7.905], [0.199, 4.954, 0.934], [1.725, 1.356, 3.679], [3.309, 7.234, 6.71], [1.937, 3.55, 9.822], [9.352, 4.277, 9.461], [3.78, 3.845, 7.664], [8.429, 5.018, 2.97], [5.817, 8.536, 6.395], [3.036, 3.524, 1.434], [4.69, 6.407, 9.115], [3.678, 10.27, 5.99], [9.858, 9.908, 0.183], [8.253, 1.218, 9.77], [4.419, 2.25, 5.596], [9.795, 7.496, 9.479], [9.132, 10.549, 2.844], [8.979, 10.511, 7.043], [5.85, 5.412, 1.067], [2.834, 6.322, 2.079], [2.063, 9.104, 2.614], [7.192, 9.865, 0.778], [0.612, 4.199, 3.799], [4.098, 7.913, 4.205], [2.097, 6.485, 9.57], [4.573, 8.343, 1.246], [4.851, 1.348, 0.242], [7.153, 8.038, 3.215], [5.541, 3.427, 2.987], [0.446, 10.068, 5.183], [9.145, 2.51, 7.206], [0.258, 1.54, 9.227], [6.764, 0.274, 5.038], [3.406, 4.526, 4.299], [8.016, 7.126, 0.641], [9.357, 2.32, 4.413], [7.373, 5.969, 8.261], [1.376, 2.27, 6.32], [9.32, 4.969, 6.199], [1.568, 5.059, 6.886], [0.876, 9.735, 8.043], [9.888, 7.863, 6.538], [1.86, 9.021, 10.429], [6.14, 5.657, 4.979], [6.94, 3.414, 6.145], [1.195, 6.897, 4.622], [1.925, 0.925, 0.712], [4.633, 9.205, 9.197], [7.479, 8.777, 8.695], [10.459, 7.578, 2.428], [7.285, 2.142, 1.44], [10.039, 2.236, 1.391], [4.556, 0.338, 3.096]], "Sn": [[8.657, 0.705, 1.042], [8.119, 4.159, 7.772], [0.032, 3.198, 10.468], [3.11, 5.694, 8.026]], "Zn": [[5.507, 1.709, 2.118], [3.527, 7.904, 10.186], [4.228, 0.053, 8.077], [2.141, 3.194, 3.167], [6.11, 5.254, 9.801], [5.827, 7.771, 8.298], [0.54, 8.884, 1.2], [6.425, 1.794, 9.786], [0.886, 7.999, 9.034], [9.717, 3.524, 2.857], [7.012, 10.089, 7.186], [7.499, 9.889, 3.546], [6.175, 7.462, 4.732], [2.013, 0.618, 5.513], [4.31, 4.811, 2.263], [5.352, 9.998, 0.183], [5.4, 2.76, 7.348], [2.947, 6.245, 4.943], [5.337, 3.916, 4.828], [0.196, 6.226, 6.141], [9.468, 5.94, 10.554], [10.482, 0.859, 3.805], [7.942, 1.791, 5.593], [8.632, 7.345, 7.851], [7.057, 4.061, 1.943], [1.928, 2.618, 8.098], [7.897, 4.975, 4.877], [2.692, 0.271, 2.374], [0.838, 5.916, 2.894], [6.235, 7.333, 1.466], [2.791, 3.546, 5.852], [8.675, 6.948, 2.549], [10.503, 3.355, 5.68], [2.139, 5.234, 0.478], [0.653, 8.595, 3.964]]}}, "run_times": ["r²SCAN response to a field in our DFT code, 4 runs (97 to 104 atoms): 25 to 29 s each on one H100."]}